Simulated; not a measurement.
{"fragment": "C6H6", "formula": "C6H6", "abbreviations": {"C6H6": "benzene, C6H6"}, "face": "C54-TiSi₂(131)", "about": "Part of a network of reactions for the thermal atomic layer deposition of TiSi2 on itself. The slab was cut from the crystal at rev-vdW-DF2's lattice (a = 4.805, b = 8.267, c = 8.541 Å), and is 7.5 Å thick, with its lowest 50% of atoms held and Si and Ti outermost. In rev-vdW-DF2 its surface energy is 10% above that of the lowest face that was tried, (111), at chemical potentials midway between those of the film's equilibria with its two neighbouring solids. In rev-vdW-DF2's tests of this slab with Cl, CO and an adatom, a finer k-mesh than the energies' moved an energy of adsorption by up to 0.01 eV (0.8%), a wider cell (where the site was the same) by 0.008 eV (0.5%), and more held layers by 0.01 eV (0.7%), where the percentages are of those energies' mean size. By rev-vdW-DF2's static energies this ending would take up more Si even at the film's Si-poor limit, so a lone fragment here binds to a face that would probably be partly covered. The film is taken to be this form of the crystal, though it may grow in another, or be amorphous.", "method": "Plane-wave PAW DFT. rev-vdW-DF2 made the structures and vibrations, from starts that learned potentials proposed, and r²SCAN+rVV10, optB88-vdW and RPBE are single points on those structures. optB88-vdW is close kin to rev-vdW-DF2, so their agreement shows little, and RPBE has no dispersion, so it binds large fragments too weakly. A star marks what is adsorbed. Each fragment is alone in its cell on a clean face, where a film that grows is crowded and rough. Energies are electronic, with no zero-point energy unless they say so. The slab is Ti24Si48, with its lowest 36 atoms held, in a cell of 1.11 nm² by 25 Å, with a dipole correction. Its k-mesh is 2×2 shifted for structures and 3×3 shifted for energies, which are extrapolated from a Gaussian smearing of 0.2 eV. Each energy had a search for lower electronic states. rev-vdW-DF2's also tested for a magnet, and the other methods have spin only where it found one. Free molecules and solids were relaxed in rev-vdW-DF2 too, in cells and meshes of their own, and each method has one cutoff for them and the slab. Atoms count as bonded within 1.22 times the sum of their covalent radii plus 0.1 Å, and hollows of different stacking aren't told apart. Wavenumbers are with the slab held still, so by the reduced mass the stretch of a bond to one of its atoms is too low, by up to about half where that atom is much the lighter.", "search": "The learned potential PET-MAD relaxed 112 starts, which were made by docking it at random sites. It then tried 96 changes to the lowest. Another learned potential relaxed 144 more starts. DFT relaxed 5 of the proposed structures.", "known_errors": ["Against 9 binding energies of H, O and small molecules on Ru, Rh and Ir, derived from measurements, the mean absolute error was 0.33 eV (29% of the mean size) in rev-vdW-DF2, 0.49 (43%) in r²SCAN+rVV10, 0.33 (29%) in optB88-vdW and 0.29 (25%) in RPBE. In rev-vdW-DF2, all of them were too strong. RPBE's error is mostly that of NH₃ and two alkanes, which it binds too weakly or not at all. In rev-vdW-DF2, 7 differences between them of over 0.2 eV (0.61 on average) were 25% off, and 100% had the right sign. So rev-vdW-DF2 missed our pass mark (0.2 eV and 25%, with differences under 50% off and 85% right in sign). Trends between faces are barely tested. No measured case had a halogen, a precursor or a large ligand, or was on Mo or a compound.", "A random 75 early fragments were searched again, about three times as hard and from another seed. In rev-vdW-DF2 that found a state over 0.1 eV lower (3% of a mean formation energy) in 6 of them, by at most 0.8 eV. The larger ones among them had had about 50 to 65 starts on PET-MAD, where later ones have 112."], "first_starts_that_became_something_else_on_PET-MAD": {"cyclo[CCHCHCHCHCH]* + H*": 3}, "adsorption_energy_eV": {"reaction": "C6H6(g) → C6H6*", "rev-vdW-DF2": -1.46, "r²SCAN+rVV10": -1.47, "optB88-vdW": -1.42, "RPBE": -0.1, "range": "1.37 eV, 123% of their mean size (0.05 eV without RPBE)", "signs": "agree"}, "formation_energy_eV": {"reaction": "6 CH4(g) → C6H6* + 9 H2(g)", "rev-vdW-DF2": 4.9, "r²SCAN+rVV10": 5.8, "optB88-vdW": 4.86, "RPBE": 6.9, "range": "2.04 eV, 36% of their mean size (0.94 eV without RPBE)", "signs": "agree"}, "desorption": {"about": "Whole, by detailed balance with an ideal gas, assuming that every collision sticks with no barrier, on 15 sites a nm². It may react sooner. The adsorbate's atoms vibrate harmonically on a rigid slab, with imaginary modes and those under 50 cm⁻¹ raised to that, which understates the entropy of what is loosely bound.", "°C": [200, 300, 400], "rev-vdW-DF2_zero_point_change_on_adsorbing_eV": 0.02, "free_energy_of_adsorption_at_10_Pa_eV": {"rev-vdW-DF2": [-0.19, 0.07, 0.32], "r²SCAN+rVV10": [-0.2, 0.06, 0.31], "optB88-vdW": [-0.14, 0.11, 0.37]}, "log10_rate_constant_per_s": {"rev-vdW-DF2": [2.0, 4.5, 6.3], "r²SCAN+rVV10": [1.9, 4.4, 6.2], "optB88-vdW": [2.4, 4.9, 6.6], "range": [0.5, 0.5, 0.4]}, "unbound_at_this_structure_or_too_weakly_bound_for_a_rate_in": ["RPBE"]}, "in_rev-vdW-DF2": {"bonded": "C to 1 Ti (×6)", "bonds_to_the_slab_Å": {"C1–Ti(s)": [2.44], "C3–Ti(s)": [2.48], "C5–Ti(s)": [2.45], "C7–Ti(s)": [2.44], "C9–Ti(s)": [2.46], "C11–Ti(s)": [2.42]}, "own_bonds_Å": {"C1–C3": 1.41, "C3–C5": 1.41, "C5–C7": 1.41, "C7–C9": 1.41, "C1–C11": 1.42, "C9–C11": 1.42}, "bader_charge_e": -0.35, "bader_charges_e": {"C1": -0.1, "C3": -0.1, "C5": -0.11, "C7": -0.1, "C9": -0.12, "C11": -0.12}, "work_function_eV": {"clean": 4.38, "with_it": 3.85}, "d_band_centre_of_the_bonded_atoms_when_clean_eV": 0.95, "largest_move_of_a_slab_atom_Å": 0.4, "wavenumbers_cm-1": "74 99 115 179 249 260 397 426 583 588 632 754 824 839 887 893 931 961 996 1000 1002 1126 1127 1131 1310 1378 1424 1429 1493 1498 3063 3082 3086 3092 3095 3099", "poses_and_their_eV_above_it_on_the_structures_mesh": [["C to 1 Ti (×6)", 0.0], ["C to 1 Ti", 0.5], ["C to 1 Ti (×4); C to 1 Si; C to 2 Ti; H to 1 Ti", 0.61], ["C to 1 Ti (×3); C to 1 Si", 0.65], ["C to 1 Si and 1 Ti (×2); C to 1 Ti (×2)", 0.88]], "structure_Å": "C1 0.00 0.00 2.32; H2 0.82 0.72 2.35; C3 0.27 -1.38 2.39; H4 1.30 -1.73 2.47; C5 -0.78 -2.32 2.34; H6 -0.57 -3.39 2.35; C7 -2.12 -1.87 2.31; H8 -2.94 -2.58 2.33; C9 -2.40 -0.48 2.33; H10 -3.42 -0.14 2.44; C11 -1.34 0.46 2.28; H12 -1.55 1.53 2.31; Ti(s) -1.04 -0.93 0.33"}, "run_times": ["a search for a fragment's poses with the learned potential PET-MAD (84 atoms): 877 s on 16 vCPUs (Intel Xeon).", "relaxations with a learned potential, and not DFT (84 atoms): 21 s on one shared H100.", "rev-vdW-DF2 relaxation of a slab, 6 runs (72 to 84 atoms): 31 to 193 s each on 16 vCPUs (AMD EPYC, Intel Xeon).", "rev-vdW-DF2 single point on a slab, with a search for lower electronic states, 3 runs (72 to 84 atoms): 14 to 344 s each on 16 vCPUs (AMD EPYC, Intel Xeon).", "r²SCAN+rVV10 single point on a slab, with a search for lower electronic states, 2 runs (72 to 84 atoms): 104 to 115 s each on 16 vCPUs (AMD EPYC, Intel Xeon).", "optB88-vdW single point on a slab, with a search for lower electronic states, 2 runs (72 to 84 atoms): 31 to 37 s each on 16 vCPUs (AMD EPYC).", "RPBE single point on a slab, with a search for lower electronic states, 2 runs (72 to 84 atoms): 23 to 40 s each on 16 vCPUs (AMD EPYC, Intel Xeon).", "rev-vdW-DF2 force constants of an adsorbate by finite differences in the DFT code, 2 runs (84 atoms): 777 to 840 s each on 16 vCPUs (Intel Xeon)."]}